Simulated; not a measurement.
{"formula": "InSn2Se4", "space_group": "I-42d", "property": "phonon spectrum", "method": {"name": "harmonic phonons by finite displacements in r²SCAN+rVV10", "program": "The DFT code for the forces and phonopy 4.13 for the dynamical matrices, with our own scripts for the force constants, their interpolation and the sums", "known_error": "In our tests on crystals that r²SCAN makes metals without moments, the entropy at 298 K was typically 2% from the measured one and at worst 13% too low (13 crystals), the highest optical frequency at Γ, without any longitudinal shift, typically 4% and at worst 14% (14), and the zone's boundary wasn't tested. Those tests had phonopy's usual interpolation, and not this one, which hasn't been tested against measurement. It's least sure for the softest sound waves, which it can make too stiff or too soft, and so for the displacements, above all in layers, chains or molecules."}, "notes": ["The force constants are from frozen waves at 4 distinct wavevectors, on a superlattice that is at least 16 Å across.", "The electrons are smeared by 0.15 eV, which weakens any anomaly that comes from the Fermi surface.", "The sums over the modes are given whether or not the crystal survives to each temperature, and leave out anharmonicity, thermal expansion and the electrons' part.", "The k-points can move a metal's low modes far: in our tests a denser mesh raised one by half in one metal, and made a large imaginary one real in another.", "An instability that the Fermi surface causes between the calculated wavevectors could be missed, as could a weak one to a uniform strain.", "The Debye temperature is that of a Debye spectrum with the same mean frequency, and can lie far from the usual one, which rests on the sound waves.", "Wavevectors q are in the reciprocal axes of the conventional cell. After ≡ comes the shortest equivalent one.", "The values leave out spin–orbit coupling."], "values": {"has_imaginary_modes": false, "highest_frequency_cm-1": 205, "optical_frequencies_at_gamma_cm-1": [32, 39, 40, 49, 49, 52, 58, 59, 59, 71, 71, 75, 82, 83, 83, 90, 92, 92, 100, 120, 124, 124, 124, 140, 140, 140, 141, 147, 147, 148, 148, 148, 166, 170, 175, 196, 196, 205, 205], "frequencies_at_zone_boundary_cm-1": {"q = (1/2, 0, 1/2)": [29, 33, 37, 40, 46, 47, 47, 58, 60, 67, 68, 71, 72, 76, 79, 83, 84, 85, 89, 92, 105, 106, 116, 118, 123, 127, 130, 136, 138, 143, 144, 147, 147, 154, 156, 160, 165, 172, 196, 198, 199, 199], "q = (1/2, 1/2, 0)": [31, 31, 36, 36, 43, 43, 47, 47, 59, 59, 63, 63, 79, 79, 83, 83, 94, 94, 96, 96, 103, 103, 110, 110, 127, 127, 135, 135, 144, 144, 150, 150, 153, 153, 162, 162, 168, 168, 195, 195, 203, 203], "q = (0, 0, 1) ≡ (1, 0, 0)": [32, 32, 43, 43, 45, 45, 52, 52, 60, 60, 71, 71, 80, 80, 80, 80, 87, 87, 91, 91, 102, 102, 117, 117, 118, 118, 133, 133, 144, 144, 153, 153, 155, 155, 157, 157, 168, 168, 197, 197, 198, 198]}, "dispersion_cm-1": {"(ζ, 0, 0)": {"ζ = 0": [0, 0, 0, 32, 39, 40, 49, 49, 52, 58, 59, 59, 71, 71, 75, 82, 83, 83, 90, 92, 92, 100, 120, 124, 125, 125, 140, 140, 140, 141, 147, 147, 148, 148, 148, 166, 170, 175, 196, 196, 205, 205], "ζ = 1/2*": [23, 30, 33, 37, 40, 41, 47, 50, 59, 62, 63, 72, 75, 77, 78, 81, 88, 90, 93, 97, 100, 104, 116, 118, 120, 124, 135, 140, 143, 143, 148, 149, 151, 154, 157, 162, 167, 169, 196, 198, 201, 202], "ζ = 1": [32, 32, 43, 43, 45, 45, 52, 52, 60, 60, 71, 71, 80, 80, 80, 80, 87, 87, 91, 91, 102, 102, 117, 117, 118, 118, 133, 133, 144, 144, 153, 153, 155, 155, 157, 157, 168, 168, 197, 197, 198, 198]}, "(ζ, ζ, 0)": {"ζ = 0": [0, 0, 0, 32, 39, 40, 49, 49, 52, 58, 59, 59, 71, 71, 75, 82, 83, 83, 90, 92, 92, 100, 120, 124, 125, 125, 140, 140, 140, 141, 147, 147, 148, 148, 148, 166, 170, 175, 196, 196, 205, 205], "ζ = 1/4*": [19, 21, 34, 36, 38, 41, 48, 48, 51, 57, 65, 68, 71, 73, 79, 81, 86, 88, 93, 99, 100, 103, 118, 119, 126, 127, 134, 135, 140, 145, 146, 148, 150, 151, 156, 164, 168, 172, 195, 198, 201, 205], "ζ = 1/2": [31, 31, 36, 36, 43, 43, 47, 47, 59, 59, 63, 63, 79, 79, 83, 83, 94, 94, 96, 96, 103, 103, 110, 110, 127, 127, 135, 135, 144, 144, 150, 150, 153, 153, 162, 162, 168, 168, 195, 195, 203, 203]}, "(0, 0, ζ)": {"ζ = 0": [0, 0, 0, 32, 39, 40, 49, 49, 52, 58, 59, 59, 71, 71, 75, 82, 83, 83, 90, 92, 92, 100, 120, 124, 125, 125, 140, 140, 140, 141, 147, 147, 148, 148, 148, 166, 170, 175, 196, 196, 205, 205], "ζ = 1/2*": [29, 31, 31, 44, 52, 52, 53, 54, 60, 62, 62, 75, 75, 75, 81, 84, 84, 85, 85, 97, 97, 97, 119, 124, 124, 127, 127, 133, 138, 138, 145, 148, 153, 153, 154, 160, 162, 173, 196, 196, 199, 199], "ζ = 1": [32, 32, 43, 43, 45, 45, 52, 52, 60, 60, 71, 71, 80, 80, 80, 80, 87, 87, 91, 91, 102, 102, 117, 117, 118, 118, 133, 133, 144, 144, 153, 153, 155, 155, 157, 157, 168, 168, 197, 197, 198, 198]}}, "density_of_states": {"bin_width_cm-1": 20, "percent_of_modes": [0, 8, 13, 13, 14, 8, 11, 16, 7, 7, 3]}, "mean_frequency_cm-1": 108, "mean_frequency_by_element_cm-1": {"In": 108, "Sn": 93, "Se": 116}, "debye_temperature_of_the_mean_frequency_K": 207, "widest_gap_cm-1": 18, "branch_groups": [{"branches": 38, "range_cm-1": [0, 176], "kinetic_energy_percent": {"Se": 58, "Sn": 31, "In": 11}}, {"branches": 4, "range_cm-1": [194, 205], "kinetic_energy_percent": {"Se": 50, "In": 47}}], "zero_point_energy_meV_per_atom": 20.1, "vibrational_free_energy_meV_per_atom": {"50 K": 19, "100 K": 11, "200 K": -18, "298 K": -59, "600 K": -230, "1000 K": -515}, "vibrational_entropy_J_per_K_mol_atoms": {"50 K": 8.5, "100 K": 20.0, "200 K": 35.3, "298 K": 44.8, "600 K": 62.0, "1000 K": 74.7}, "isochoric_heat_capacity_J_per_K_mol_atoms": {"50 K": 12.7, "100 K": 20.0, "200 K": 23.5, "298 K": 24.3, "600 K": 24.8, "1000 K": 24.9}, "isochoric_specific_heat_at_298_K_J_per_g_K": 0.254, "mean_on_site_force_constant_N_per_m": {"In": 111, "Sn": 72, "Se": 73}, "rms_displacement_along_one_axis_at_298_K_Å": {"In": 0.146, "Sn": 0.128, "Se": 0.128}, "rms_displacement_along_one_axis_at_0_K_Å": {"In": 0.047, "Sn": 0.045, "Se": 0.049}, "rms_displacement_by_axis_at_298_K_Å": {"In": {"c": 0.185, "perpendicular to c": 0.122}, "Sn": {"c": 0.134, "perpendicular to c": 0.124}, "Se": {"c": 0.136, "perpendicular to c": 0.123}}}, "structure": {"cell": {"a": 9.883, "c": 8.018}, "sites": [["In", "4a", 0, 0, 0], ["Sn", "8d", 0.2725, 0.25, 0.125], ["Se", "16e", 0.0356, 0.2469, 0.8804]], "relaxed_in": "r²SCAN+rVV10", "starting_structure": "a calculated one from the Alexandria database"}, "ground_state": {"method": "r²SCAN+rVV10", "program": "dft", "energy_above_hull_meV_per_atom": 71, "magnetic_order": "none"}, "notes_on_the_results": {"notes": ["For the interpolation, each force constant is shared among its pair's periodic images, with weights that fall as the seventh power of their distance, and the shares are then adjusted to meet Born and Huang's conditions of rotational invariance and zero stress. That leaves the modes at the superlattice's own wavevectors as they were calculated.", "The zone's boundary is listed only where a wave doubles the cell. The softest mode there has 49% of its kinetic energy on In, 29% on Se and 22% on Sn. In moves furthest.", "The dispersion's lines are in the reciprocal axes of the conventional cell, and run from Γ up to the wave that doubles the primitive cell. A point with * is interpolated, which is least sure for the lowest branches, and can make a real mode imaginary, or an imaginary one real."]}, "run_times": {"this_property": ["r²SCAN+rVV10 single point, 51 runs: from 17 s (14 atoms, 128 k-points) to 1.9 min (28 atoms, 64 k-points) on 16 vCPUs, summing to 53 min.", "phonopy, phonon spectrum and thermal properties from given force constants (14 atoms): 2 s on 4 vCPUs (AMD EPYC).", "phonopy, phonon spectrum and thermal properties from given force constants (14 atoms): 2 s on 1 vCPU (Intel Xeon).", "phonopy, phonon density of states from given force constants (14 atoms): 1 s on 1 vCPU (Intel Xeon).", "phonopy, phonon dispersion from given force constants (14 atoms): 1 s on 1 vCPU (Intel Xeon).", "Together these used 14 vCPU-hours."]}}